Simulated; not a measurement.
{"formula": "MgScInS4", "space_group": "Imma", "property": "effective masses", "method": {"name": "r²SCAN without spin–orbit coupling or phonons, as the bare bands' conductivity masses, averaged over each edge's carriers at 300 K", "program": "The DFT code and BoltzTraP2 26.3.1", "known_error": "In our tests against HSE06 with spin–orbit coupling, r²SCAN's mean masses were 8% off for the electrons of 12 semiconductors and 13% off for the holes of nine, which were mostly too light."}, "notes": ["A carrier's mass is the harmonic mean over directions.", "The distance to the next band is the least at one k-point, among the states within 0.1 eV of the edge.", "Spin–orbit coupling on its heavy atoms can change the masses markedly.", "The remaining notes are on the crystal's structure and ground state.", "The gap in r²SCAN is typically 20 to 30% too narrow, by our tests."], "values": {"electron_mass_mₑ": 0.26, "electron_masses_by_direction_mₑ": {"along a": 0.22, "along c": 0.26, "along b": 0.34}, "electron_density_of_states_mass_mₑ": 0.25, "effective_density_of_conduction_states_at_300_K_per_cm3": 3.2e+18, "conduction_bottom_at": "Γ", "distance_to_the_next_conduction_band_eV": 1.13, "hole_mass_mₑ": 1.0, "hole_masses_by_direction_mₑ": {"along a": 0.94, "along c": 1.1, "along b": 1.1}, "hole_density_of_states_mass_mₑ": 2.4, "effective_density_of_valence_states_at_300_K_per_cm3": 9e+19, "valence_top_at": "Γ", "distance_to_the_next_valence_band_eV": 0.0}, "structure": {"cell": {"a": 7.534, "b": 7.568, "c": 10.73}, "sites": [["Mg", "4c", 0.25, 0.25, 0.25], ["Sc", "4a", 0, 0, 0], ["In", "4e", 0, 0.25, 0.6333], ["S", "8h", 0, 0.0198, 0.2393], ["S", "8i", 0.2349, 0.25, 0.0064]], "relaxed_in": "r²SCAN", "starting_structure": "a calculated one from the Alexandria database"}, "ground_state": {"method": "r²SCAN", "program": "dft", "energy_above_hull_meV_per_atom": 9, "magnetic_order": "none"}, "notes_on_the_results": {"notes": ["Two bands meet at the valence top."]}, "run_times": {"this_property": ["r²SCAN single point with band energies (14 atoms, 3×3×3 k-mesh, bands at 40 k-points): 14 s on 4 vCPUs (AMD EPYC).", "r²SCAN single point with band energies, 5 runs (14 atoms, 3×3×3 k-mesh): from 12 s (bands at 233 k-points) to 14 s (bands at 320 k-points) on 16 vCPUs (AMD EPYC), summing to 66 s.", "BoltzTraP2, band interpolation and Boltzmann transport (14 atoms, 6 bands, 688 irreducible k-points): 23 s on 4 vCPUs (AMD EPYC).", "Together these used 20 vCPU-minutes."]}}